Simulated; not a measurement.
{"title": "Selective deposition: binding and first reactions of RuO₄ [ruthenium tetroxide] on bare NiSi(010), in the setting Pnma, whose b is the shortest axis", "notation": "A star marks what is bound to the surface.", "series": [{"series": "Selective deposition: RuO₄ [ruthenium tetroxide] on each surface", "what_changes": "the surface"}, {"series": "Selective deposition: each precursor on bare NiSi(010), in the setting Pnma, whose b is the shortest axis", "what_changes": "the precursor"}], "method": {"slab": "The slab was cut from the bulk crystal, with 5 atomic layers. The lowest 2 are held at the bulk's places. For this record DFT relaxed all but the 32 held atoms of the slab's 80 (Ni₄₀Si₄₀), in a periodic cell of 10.18 by 11.09 Å at 90° (1.13 nm²) that is 25 Å high.", "dft": "Plane-wave PAW DFT, with a cutoff of 540 eV (around which the plane waves fade out), a 3×3 mesh of k-points shifted from Γ by 0.5 and 0.5 of a step, Gaussian smearing of 0.2 eV and a dipole correction. Each gas is one molecule in a box, at the same cutoff. Structures were converged on r²SCAN+rVV10's own forces, to 0.03 eV/Å unless a doubt says otherwise, by our optimiser, in which a learned potential only chooses the next point. Each energy is then a single point with a search for lower electronic states, magnetic ones included. The values in optB88-vdW, rev-vdW-DF2 and RPBE are such single points on r²SCAN+rVV10's structures, and not those methods' own minima or saddles. RPBE has no dispersion term, so can put a state that dispersion binds, as it does a large adsorbed molecule, far too high.", "search_for_poses": "Poses of the whole molecule were proposed by the learned potential PET-MAD-S 1.6.0 and another learned potential, from 208 starts and by brief heating. DFT relaxed 7 of the lowest. The bound state is the lowest that stayed whole, of those and of the reactions' own starts, and a lower one may exist.", "search_for_reactions": "The sorts of reaction were chosen by rule, from the molecule's groups and the face's sites. Each was searched with the potential PET-MAD (PET-MAD-S 1.6, learned from r²SCAN without spin), with D3(BJ) added, from many docked starts at a few sites of each kind and from the lowest poses, by climbing from half-made bonds and by driving them. DFT followed the likeliest paths of the likeliest sorts, going by their tops and by how firmly their products are held. A product is its own path's, and a lower one may lie at another site. A saddle has a negative curvature in DFT, and was followed down on both sides. No barrier was searched for between the gas, the bound state and a path's own start. A lower path, or another reaction altogether, may exist.", "warnings": "The optimiser's points go through the program's interface for dynamics, which can warn of a trajectory's energy whenever the search jumps to an unrelated structure. A real change of electronic state at a given structure shows against its single point, and is then listed as a doubt.", "states": "All of these are r²SCAN+rVV10's, unless a key names another method. An atom's number is its place in the cell, and a bonded neighbour is any atom within about 1.3 times the sum of the covalent radii, which at a saddle can be a mere contact. Energies count from the surface before the step, with any arriving gas far away. An imaginary wavenumber is from DFT's curvature along a direction that the optimiser's model gave, so its size is a lower limit. Atoms' moments are Hirshfeld's. Where a molecule has no bound empty level, its LUMO is a state of its box. The dipole is the whole cell's, and is positive where its positive end is on top. Lists of vibrations hold the other atoms still, and so can give a smaller imaginary one. Positions are those of the molecule and the atoms that hold it, with the vacuum along +z."}, "known_errors": ["This method's transition states missed our check against measurements: r²SCAN+rVV10 put 18 of 19, mostly of small molecules on silicon and metals, lower against the gas than experiments do, and was off by 0.38 eV on average (76% of their mean size, or 3.7 decades in a rate at 250 °C), and rev-vdW-DF2 by 0.30 eV (59%). A second check judged r²SCAN+rVV10's mean errors by pass marks that we fixed beforehand. Its measurements are mostly of small molecules, and its desorptions mostly of weakly bound ones, near 200 K. The 55 free-energy barriers to desorption from metals were 22% off, mostly too high, which passes, but is no better than guessing one value for all (rev-vdW-DF2 was 30% off, mostly too low, and misses). Without Au and Ag r²SCAN+rVV10's error is 32%, which would miss. The 31 on bare oxides and graphite were 18% off, which passes (rev-vdW-DF2 was 29% off, and misses). The 20 prefactors of desorption were 1.5 decades off, mostly too high, which only just passes, but is no better than guessing one value for all. The 16 free-energy barriers to a first reaction on metals were 26% off, mostly too low, which misses (rev-vdW-DF2 was 26% off, mostly too low, and misses). The 14 free-energy barriers to a layer's decomposition on metals were 51% off, mostly too high, which misses, and is no better than guessing one value for all (rev-vdW-DF2 was 50% off, and misses). The worst was four times too high, in a perfect layer that left its fragments no free site, and 3 more layers gave no value. The 10 chances that a precursor reacts at a collision were 4.2 decades off, too high in 8, which misses, and is no better than guessing one value for all (rev-vdW-DF2 was 4.0 decades off, too high in 8, and misses). About half of those references are our estimates from the dose that saturates a face, whereas the calculation is for its best site. The 12 chances that H₂ or CH₄ reacts at a collision with a metal were 1.6 decades off, too high in 12, which passes (rev-vdW-DF2 was 1.0 decades off, too high in 10, and passes). The 43 full layers' densities were 27% off, which misses. On metals the outcome was right for 42 of 43 molecules that react on heating, and 18 of 27 that leave whole, which misses. Another 5 of its slowest cases hadn't ended. No rate was checked for a precursor of Mo, Ru or Hf, on a native oxide, or for any precursor on a layer.", "In r²SCAN+rVV10, 39 bound states moved by 0.02 eV on average (1% of the binding), and by 0.2 eV at most. The tops of 34 fastest reactions moved by 0.11 eV (11% of the barrier): four were lower by 0.1 to 0.5 eV, and three were higher, the worst by 0.8 and 1.2 eV. Once a slower reaction's top fell by 0.5 eV, which made it the fastest. Both searches share their potentials and their rules for sites, so they can miss the same path.", "Outside the rates, energies are electronic ones, extrapolated to no smearing, with no zero-point, thermal or entropy terms and no spin–orbit coupling. They hold for this slab and coverage, and the slab's size wasn't varied for this case.", "The face is one ideal slab, without steps, defects or impurities other than any that its description names, and it carries one such molecule in each cell.", "These are calculated steps on ideal slabs, and no forecast of whether or where a film grows, even where the methods agree. A rule that we built on such steps called 22 of 50 published cases of selective deposition rightly (44%), where always saying “no selectivity” gets 25.", "The NiSi(010) slab isn't in its lowest form. The values here count from the slab as it was prepared, unless they say otherwise. We didn't test whether a state has taken a lower form."], "binding": {"value": {"quantity": "adsorption energy, which is negative where it binds. With its sign turned it's the barrier to desorption, if none lies in the way of adsorption", "eV": {"r²SCAN+rVV10": -7.8, "optB88-vdW": -6.86, "rev-vdW-DF2": -6.73, "RPBE": -5.22}, "agreement": "The slab's 3 methods with dispersion agree on the sign, and span 1.07 eV, or 14% of r²SCAN+rVV10's value. RPBE, without dispersion, has the same sign as r²SCAN+rVV10."}, "relaxed_poses_above_the_lowest_in_r²SCAN+rVV10_eV": "0.00 (it reacted), 0.00 (it reacted), 0.32, 0.32, 0.39 (it reacted), 0.67, 0.70 (it reacted). These are the relaxations' own energies, before any search for a lower magnetic state.", "held_by": "3 bonds between its O and the face's Si, 1 bond between its O and the face's Ni and 1 bond between its Ru and the face's Si", "shortest_distances_Å": {"its O to the face's Si": 1.6, "its O to the face's Ni": 1.84, "its Ru to the face's Si": 2.56}, "its_most_stretched_bond": "Ru–O, by 23%", "states": {"the surface alone": {"bonded_neighbours_Å": {"Si73": "Ni71 2.22, Ni65 2.34, Ni53 2.36, Ni49 2.36, Si61 2.46", "Si75": "Ni69 2.22, Ni67 2.34, Ni55 2.36, Ni51 2.36, Si63 2.46"}, "bader_charges_e": {"Si73": 0.28, "Si75": 0.28}, "work_function_eV": 4.78, "dipole_e_Å": 0.1}, "the free molecule": {"bonded_neighbours_Å": {"Ru81": "O85 1.68, O82 1.68, O84 1.68, O83 1.68", "O82": "Ru81 1.68", "O84": "Ru81 1.68"}, "bader_charges_e": {"Ru81": 2.42, "O82": -0.61, "O84": -0.61}, "homo_lumo_gap_eV": {"r²SCAN+rVV10": 3.5}}, "the bound molecule": {"bonded_neighbours_Å": {"Si73": "O82 1.61, Ni71 2.38, Ni65 2.38, Ni53 2.43, Ni49 2.43, Si61 2.50, Ru81 2.56", "Si75": "O84 1.60, Ni69 2.28, Ni51 2.42, Ni67 2.46, Ni55 2.47, Si63 2.49", "Ru81": "O83 1.79, O85 1.95, O82 2.02, O84 2.07, Si73 2.56", "O82": "Si73 1.61, Ru81 2.02", "O84": "Si75 1.60, Ru81 2.07"}, "bader_charges_e": {"Si73": 1.23, "Si75": 1.23, "Ru81": 1.35, "O82": -1.34, "O84": -1.4, "sum over the atoms from the gas": -3.51}, "moments_muB": {"cell": 0.84, "Si73": -0.01, "Si75": 0.0, "Ru81": 0.73, "O82": 0.01, "O84": 0.0}, "work_function_eV": 5.63, "dipole_e_Å": -0.43}}, "vibrations": {"method": "r²SCAN+rVV10, harmonic, with imaginary wavenumbers written as negative", "moving_atoms": "O4RuSi3", "zero_point_energy_less_the_reactants_eV": 0.05, "wavenumbers_per_cm": [942, 935, 876, 725, 526, 452, 445, 395, 333, 317, 300, 290, 271, 265, 245, 241, 230, 220, 203, 172, 158, 132, 104, 92]}, "positions_Å": "Ni49 10.13 1.68 11.42; Ni51 5.13 1.67 11.33; Ni53 12.71 1.10 11.24; Ni55 7.68 1.10 11.14; Si61 13.67 3.27 11.19; Si63 8.54 3.35 11.16; Ni65 12.68 4.94 12.42; Ni67 7.53 5.03 12.48; Ni69 5.02 4.16 12.58; Ni71 10.02 4.29 12.69; Si73 11.83 2.74 12.80; Si75 6.76 2.70 12.78; Si79 9.21 -0.12 12.83; Ru81 9.67 2.23 14.07; O82 11.68 2.12 14.28; O83 9.54 3.97 14.44; O84 7.60 2.15 14.02; O85 9.55 0.30 14.36"}, "notes_on_the_binding": ["In rev-vdW-DF2 the atoms' moments differ much from r²SCAN+rVV10's in the bound molecule."], "reactions": [{"sort": "scission of its Ru–O bond", "equation": "RuO₄ → RuO₃* + O*", "reacting_bonds": {"where_the_path's_search_began": "with only the ligand brought to a Si atom bonded to four Ni and one Si", "bonds_to_break": ["Ru81–O84"], "pairs_that_the_search_drew_together": ["O84–Si73"]}, "outcome": "One saddle was found on the path. The product has a lower form, which a learned potential found and DFT relaxed, and the way to it wasn't calculated. The reaction energy is that form's.", "values": [{"quantity": "energy of the highest saddle, from the reactants apart", "eV": {"r²SCAN+rVV10": -8.03, "optB88-vdW": -6.97, "rev-vdW-DF2": -6.78, "RPBE": -5.07}, "agreement": "The slab's 3 methods with dispersion agree on the sign, and span 1.25 eV, or 16% of r²SCAN+rVV10's value. RPBE, without dispersion, has the same sign as r²SCAN+rVV10."}, {"quantity": "largest rise to a saddle on the path itself", "eV": {"r²SCAN+rVV10": 0.03, "optB88-vdW": 0.02, "rev-vdW-DF2": 0.02, "RPBE": 0.02}, "agreement": "The slab's 3 methods with dispersion span 0.01 eV."}, {"quantity": "reaction energy with all the products on the surface, from the reactants apart", "eV": {"r²SCAN+rVV10": -9.37, "optB88-vdW": -8.39, "rev-vdW-DF2": -8.16, "RPBE": -6.53}, "agreement": "The slab's 3 methods with dispersion agree on the sign, and span 1.21 eV, or 13% of r²SCAN+rVV10's value. RPBE, without dispersion, has the same sign as r²SCAN+rVV10."}], "notes": ["In the potential, 2 of the 17 paths that were found reached the product with no saddle."], "states": [{"state": "the path's start", "is": "a minimum", "energy_eV": -8.06, "lengths_Å": {"Ru81–O84": 2.25, "O84–Si73": 1.63}, "bonded_neighbours_Å": {"Si73": "O84 1.63, O83 1.64, Ni65 2.18, Ni71 2.27", "Ru81": "O82 2.03, O85 2.06, O83 2.16, O84 2.25, Si63 2.33, Si75 2.51, Si79 2.59", "O84": "Si73 1.63, Ni49 2.04, Ru81 2.25"}, "bader_charges_e": {"Si73": 1.99, "Ru81": 0.56, "O84": -1.4, "sum over the atoms from the gas": -4.84}, "work_function_eV": 5.64, "dipole_e_Å": -0.43, "other_bonds_since_the_reactants": "Ni49–O84, Si63–Ru81, Ni71–O83, Si73–O83, Si75–Ru81, Si75–O85, Si79–Ru81 and Si79–O82 formed, and Ni49–Si73, Ni53–Si73, Si61–Si73 and Ru81–O83 parted"}, {"state": "the saddle", "is": "a saddle", "energy_eV": -8.03, "lengths_Å": {"Ru81–O84": 2.68, "O84–Si73": 1.62}, "imaginary_wavenumber_per_cm": 48, "bonded_neighbours_Å": {"Si73": "O84 1.62, O83 1.63, Ni65 2.19, Ni71 2.29", "Ru81": "O82 2.02, O85 2.04, O83 2.19, Si63 2.32, Si75 2.44, Si79 2.59", "O84": "Si73 1.62, Ni49 2.08, Ni53 2.09"}, "bader_charges_e": {"Si73": 2.04, "Ru81": 0.43, "O84": -1.42, "sum over the atoms from the gas": -4.98}, "moments_muB": {"cell": 0.46, "Si73": 0.0, "Ru81": 0.3, "O84": 0.0}, "work_function_eV": 5.59, "dipole_e_Å": -0.4, "other_bonds_since_the_reactants": "Ni49–O84, Ni53–O84, Si63–Ru81, Ni71–O83, Si73–O83, Si75–Ru81, Si75–O85, Si79–Ru81 and 1 more formed, and Ni49–Si73, Ni53–Si73, Si61–Si73 and Ru81–O83 parted"}, {"state": "the path's end", "is": "a minimum", "energy_eV": -8.13, "lengths_Å": {"Ru81–O84": 3.25, "O84–Si73": 1.59}, "bonded_neighbours_Å": {"Si73": "O84 1.59, O83 1.63, Ni65 2.18, Ni71 2.35", "Ru81": "O85 2.02, O82 2.04, O83 2.10, Si63 2.35, Si75 2.39, Si79 2.65", "O84": "Si73 1.59, Ni53 1.97"}, "bader_charges_e": {"Si73": 2.08, "Ru81": 0.4, "O84": -1.46, "sum over the atoms from the gas": -5.08}, "moments_muB": {"cell": 0.11, "Si73": 0.0, "Ru81": 0.16, "O84": 0.0}, "work_function_eV": 5.42, "dipole_e_Å": -0.29, "other_bonds_since_the_reactants": "Ni53–O84, Si63–Ru81, Ni71–O83, Si73–O83, Si75–Ru81, Si75–O85, Si79–Ru81 and Si79–O82 formed, and Ni49–Si73 and Ni53–Si73 parted"}, {"state": "the settled product", "bonded_neighbours_Å": {"Si73": "O83 1.64, O84 1.67, Ni53 2.39, Ni65 2.56, Si61 2.44", "Ru81": "O85 2.03, O82 2.03, O83 2.09, Si63 2.36, Si75 2.47, Si79 2.57", "O84": "Si73 1.67, Si77 1.72"}, "bader_charges_e": {"Si73": 1.91, "Ru81": 0.42, "O84": -1.64}, "work_function_eV": 5.47, "dipole_e_Å": -0.33}], "vibrations_at_its_top": {"method": "r²SCAN+rVV10, harmonic, with imaginary wavenumbers written as negative", "moving_atoms": "O4RuSi4", "zero_point_energy_less_the_reactants_eV": 0.03, "wavenumbers_per_cm": [948, 924, 903, 833, 469, 432, 427, 415, 334, 313, 309, 302, 297, 280, 261, 252, 237, 220, 206, 201, 185, 169, 156, 146, 141, 119, -16]}, "positions_Å": {"the saddle": "Ni49 0.04 1.57 11.09; Ni53 2.58 1.05 11.24; Si63 -1.43 3.47 11.24; Ni65 2.49 5.04 12.51; Ni71 -0.14 4.78 12.99; Si73 1.55 3.34 13.51; Si75 -3.58 2.72 12.84; Si79 -0.97 -0.05 12.78; Ru81 -1.20 2.48 13.32; O82 -0.65 0.72 14.15; O83 0.30 3.52 14.54; O84 1.35 1.97 12.66; O85 -2.98 2.37 14.30", "the settled product": "Ni53 2.54 1.09 11.09; Si61 3.41 3.29 11.07; Si63 -1.45 3.35 11.24; Ni65 2.55 4.92 12.48; Ni71 0.08 4.49 12.90; Si73 2.22 2.45 13.03; Si75 -3.61 2.66 12.80; Si77 3.89 0.31 12.79; Si79 -0.90 -0.08 12.73; Ru81 -1.22 2.38 13.38; O82 -0.65 0.60 14.16; O83 0.79 2.86 13.71; O84 3.22 1.44 13.90; O85 -3.06 1.90 14.10"}}], "rates": {"about": "Rates are by transition-state theory, from each named method's energies on r²SCAN+rVV10's structures, with a value for each temperature. The spread is the range of the methods' logarithms. rev-vdW-DF2 and optB88-vdW are close kin, so their agreement shows little. Gases are ideal, with their translation, rigid rotation, symmetry number and spin. Calculated vibrations are r²SCAN+rVV10's harmonic ones, of the whole molecule and of the surface's light atoms that it engages. A small imaginary one counts as real, and any under 50 cm⁻¹ is raised to that. Every site is taken to cover 0.2 nm², to match the calculated one, to ignore its neighbours and to trap each molecule that strikes it while it's empty. Desorption follows from that by detailed balance. “At once” marks a constant over kT/h, about 10¹³ s⁻¹, where this theory fails and no spread is given. A reaction's rate is how fast an unreacted site is converted for good, if that were its only reaction. A product can fall back until its by-product leaves, or until a further step uses it up, which is assumed to take a second. Only the time that a site spends unreacted is counted, so a rate can exceed that step's. The rate includes the wait for a molecule, so it can't exceed the collisions, and methods that all reach that limit may still differ on the barrier. Tunnelling, other conformers and a weakly bound molecule's free gliding are left out, so the spread isn't the whole error. These are single steps on an ideal face, and not rates of growth.", "celsius": [150, 250, 350, 450], "gas_pressure_Pa": 10, "log10_collisions_with_a_site_per_second": [4.3, 4.3, 4.2, 4.2], "the_whole_molecule": {"vibrations": "calculated", "entropy_of_adsorption_J_per_mol_K_at_250_C_and_1_bar": -185, "desorption": {"log10_prefactor_per_second_at_250_C": 17.7, "arrhenius_activation_energy_eV_at_250_C": {"r²SCAN+rVV10": 7.7, "rev-vdW-DF2": 6.63, "optB88-vdW": 6.76}, "log10_rate_constant_per_second": {"r²SCAN+rVV10": [-74.0, -56.4, -44.6, -36.0], "rev-vdW-DF2": [-61.3, -46.2, -35.9, -28.6], "optB88-vdW": [-62.8, -47.4, -37.0, -29.5], "spread": [12.7, 10.2, 8.7, 7.4]}}, "log10_share_of_sites_taken_if_it_did_not_react": {"r²SCAN+rVV10": [0.0, 0.0, 0.0, 0.0], "rev-vdW-DF2": [0.0, 0.0, 0.0, 0.0], "optB88-vdW": [0.0, 0.0, 0.0, 0.0], "spread": [0.0, 0.0, 0.0, 0.0]}}, "reactions": [{"equation": "RuO₄ → RuO₃* + O*", "vibrations": "calculated", "over_its_transition_state_from_the_bound_molecule": {"log10_rate_constant_per_second": {"r²SCAN+rVV10": ["at once", "at once", "at once", "at once"], "rev-vdW-DF2": ["at once", "at once", "at once", "at once"], "optB88-vdW": ["at once", "at once", "at once", "at once"]}}, "log10_reverse_rate_constant_per_second": {"r²SCAN+rVV10": [-3.0, 0.1, 2.1, 3.6], "rev-vdW-DF2": [-3.5, -0.4, 1.7, 3.3], "optB88-vdW": [-3.9, -0.7, 1.5, 3.1], "spread": [0.9, 0.8, 0.6, 0.5]}, "log10_chance_that_a_colliding_molecule_reacts_before_it_leaves": {"r²SCAN+rVV10": [0.0, 0.0, 0.0, 0.0], "rev-vdW-DF2": [0.0, 0.0, 0.0, 0.0], "optB88-vdW": [0.0, 0.0, 0.0, 0.0], "spread": [0.0, 0.0, 0.0, 0.0]}, "log10_rate_per_site_per_second": {"r²SCAN+rVV10": [4.3, 4.3, 4.2, 4.2], "rev-vdW-DF2": [4.3, 4.3, 4.2, 4.2], "optB88-vdW": [4.3, 4.3, 4.2, 4.2], "spread": [0.0, 0.0, 0.0, 0.0]}}]}, "run_times": ["placing of the adsorbate's starts, by geometry alone: 2 s on 4 vCPUs (AMD EPYC).", "relaxations with a learned potential, and not DFT, 2 runs (85 atoms): 2 to 28 s each on one shared H100.", "anneals by molecular dynamics, and relaxations with a learned potential, and not DFT, 2 runs (85 atoms): 25 to 58 s each on one shared H100.", "search for poses with the learned potential PET-MAD-S 1.6.0 and D3 (85 atoms): 605 s on 16 vCPUs (Intel Xeon).", "r²SCAN+rVV10 relaxation, with the learned potential PET-MAD choosing the steps, 10 runs (80 to 85 atoms): 146 to 1,394 s each on 16 vCPUs (AMD EPYC, Intel Xeon).", "r²SCAN+rVV10 single point, with a search for lower electronic states, 7 runs (80 to 85 atoms): 514 to 2,991 s each on 16 vCPUs (AMD EPYC, Intel Xeon).", "r²SCAN+rVV10 relaxation of a molecule in the DFT code, with the learned potential PET-MAD choosing the steps (5 atoms): 27 s on 8 vCPUs (AMD EPYC).", "r²SCAN+rVV10 single point of a molecule in the DFT code, with a search for lower electronic states (5 atoms): 35 s on 8 vCPUs (AMD EPYC).", "search for the step's paths with the learned potential PET-MAD and D3(BJ) (85 atoms): 1,801 s on 16 vCPUs (Intel Xeon).", "r²SCAN+rVV10 search for saddles and their ends in the DFT code, with the learned potential PET-MAD choosing the steps (85 atoms): 7,971 s on 32 vCPUs (AMD EPYC).", "rev-vdW-DF2 single point, with a search for lower electronic states, 3 runs (80 to 85 atoms): 259 to 1,393 s each on 16 vCPUs (AMD EPYC, Intel Xeon).", "optB88-vdW single point, with a search for lower electronic states, 3 runs (80 to 85 atoms): 226 to 327 s each on 16 vCPUs (AMD EPYC).", "RPBE single point, with a search for lower electronic states, 3 runs (80 to 85 atoms): 206 to 610 s each on 16 vCPUs (AMD EPYC, Intel Xeon).", "rev-vdW-DF2 single point of a molecule in the DFT code, with a search for lower electronic states (5 atoms): 14 s on 8 vCPUs (AMD EPYC).", "optB88-vdW single point of a molecule in the DFT code, with a search for lower electronic states (5 atoms): 13 s on 8 vCPUs (AMD EPYC).", "RPBE single point of a molecule in the DFT code, with a search for lower electronic states (5 atoms): 11 s on 8 vCPUs (AMD EPYC).", "rev-vdW-DF2 single points on 3 structures in the DFT code, with a search for lower electronic states (85 atoms): 669 s on 16 vCPUs (AMD EPYC).", "optB88-vdW single points on 3 structures in the DFT code, with a search for lower electronic states (85 atoms): 843 s on 16 vCPUs (AMD EPYC).", "RPBE single points on 3 structures in the DFT code, with a search for lower electronic states (85 atoms): 2,775 s on 16 vCPUs (Intel Xeon).", "r²SCAN+rVV10 force constants by finite differences in the DFT code, 6 runs (80 to 85 atoms): 704 to 7,497 s each on 16 vCPUs (AMD EPYC, Intel Xeon).", "r²SCAN+rVV10 force constants by finite differences in the DFT code (5 atoms): 96 s on 8 vCPUs (AMD EPYC)."]}